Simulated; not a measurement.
{"formula": "Pd2AuF6", "space_group": "C2/m", "property": "refractive index and optical absorption", "method": {"name": "r²SCAN+rVV10 by independent particles, moved to HSE06's gap, without excitons, local fields, phonons or spin–orbit coupling", "program": "dft", "known_error": "We have no test on magnets, and in our tests on 54 other crystals with direct gaps over 1.2 eV, it missed the refractive index measured below the gap by 3% on average."}, "notes": ["The onsets share the error of HSE06's gap. We have no test on such magnets, and in our tests on 44 magnetic insulators of 3d metals HSE06 missed the measured gap by 0.7 eV on average.", "The remaining notes are on the crystal's structure and ground state.", "Without a U, the gap in r²SCAN+rVV10 of a compound with moments on an open d shell can be several times too narrow.", "r²SCAN+rVV10 can choose the wrong magnetic order, or give one to a crystal that really has none."], "caution": "Some of these results are doubtful; see the notes after them.", "values": {"refractive_index_at_long_wavelengths": 2.12, "electronic_permittivity": 4.51, "refractive_index_at_589_nm": 2.87, "refractive_index_at_589_nm_by_polarisation": {"at 40° from c": 2.22, "along b": 2.99, "at 48° from a": 3.29}, "birefringence_at_long_wavelengths": 0.462, "birefringence_at_589_nm": 1.067, "abbe_number": null, "onset_of_direct_absorption_at_1_per_μm_eV": 2.08, "onset_above_band_gap_eV": 0.07, "onset_of_direct_absorption_at_10_per_μm_eV": 2.14, "direct_absorption_at_589_nm_per_μm": 5.3, "efficiency_of_an_ideal_solar_cell_0.5_μm_thick_by_direct_absorption_percent": 20.1}, "structure": {"cell": {"a": 12.371, "b": 6.84, "c": 3.285, "beta": 97.75}, "sites": [["Pd", "4e", 0.25, 0.25, 0], ["Au", "2c", 0, 0, 0.5], ["F", "4i", 0.2397, 0, 0.3027], ["F", "8j", 0.0939, 0.2313, 0.7862]], "relaxed_in": "r²SCAN+rVV10", "starting_structure": "a calculated one from the Alexandria database"}, "ground_state": {"method": "r²SCAN+rVV10", "program": "dft", "energy_above_hull_meV_per_atom": 150, "magnetic_order": "antiferromagnetic"}, "notes_on_the_results": {"notes": ["Every transition is moved up by 1.37 eV, which makes the least direct gap 2.08 eV, as in HSE06. The band gap in HSE06 is 2.01 eV, and without phonons nothing is absorbed between the two.", "The transition across r²SCAN+rVV10's least direct gap is forbidden or nearly so: its Kane energy 2|p|²/m is under 0.01 eV. No transition at that point up to 3.0 eV higher has a mean Kane energy of 1 eV. But absorption is strong just above that gap, so the transition across the least direct gap doesn't describe the edge.", "The polarisations' onsets lie close together: their spread, from where one reaches 1 per μm to where all do, is 0.01 eV.", "Up to 9 eV, the mean ε₂, smoothed by 0.1 eV, has 5 peaks, of which the lowest in energy and the most prominent are 2.2 at 2.2 eV, 6.1 at 3.1 eV, 5.1 at 3.6 eV and 1.8 at 5.0 eV.", "Light of 589 nm lies above the direct gap, so the index there is the real part of a complex one, which we haven't tested and which can change fast with the wavelength. The mean index rises by 0.0355 from 656 to 486 nm, for an Abbe number of 52.6, which doesn't count, since the crystal absorbs at or near those wavelengths.", "Sunlight (AM1.5G) offers 14.4 mA/cm² above the band gap of 2.01 eV, of which a film 500 nm thick on a mirror, with no reflection at its front, absorbs 12.8 by direct transitions. With only the radiative loss of a perfect absorber with that gap, a film's efficiency would be 20.1%. That is as uncertain as the absorption near the edge.", "The shift exceeds the gap that it corrects, so the strength of the absorption near the edge is uncertain. Where that absorption is strong, the index is uncertain too, even at long wavelengths. In a magnet one shift for all transitions is crude, and those within an ion's own shell, which colour many such crystals, are missing. Local fields would lower the index and the absorption most for light polarised perpendicular to its layers. In our tests on four layered semiconductors, that index less the one within the layers was 0.2 to 0.6 too high, so a large birefringence may be half the real one, and a small one many times too small or of the wrong sign. If p, d or f levels of Au form a band edge, spin–orbit coupling mixes them, which can brighten a weak or forbidden transition, though not one that parity forbids."]}, "run_times": {"this_property": ["HSE06 single point with band energies (18 atoms, 30 k-points, bands at 5 k-points, spin-polarised): 51 s on 16 vCPUs (AMD EPYC).", "r²SCAN+rVV10 single point with independent-particle optics (18 atoms, 162 k-points, 175 bands, k·p interpolation between the k-points, spin-polarised): 75 s on 16 vCPUs (AMD EPYC).", "r²SCAN+rVV10 single point with independent-particle optics (18 atoms, 162 k-points, 1 k-point for the optics, 44 empty bands, spin-polarised): 42 s on 16 vCPUs (AMD EPYC).", "Together these used 45 vCPU-minutes."]}}